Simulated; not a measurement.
{"formula": "Tl3AsS4", "space_group": "Pnma", "property": "relaxed structure and ground state", "method": {"name": "BEEF-vdW", "program": "VASP 6.6.1", "in_general": "The crystal is relaxed with density functional theory in VASP, a plane-wave PAW code, using BEEF-vdW, a nonlocal van der Waals functional that was trained on molecules, solids and surfaces, with spin. DFT starts from a learned potential's guess (PET-MAD or PET-OMat) where that lies near the starting structure, and from the starting structure too where the guess goes far. A few collinear magnetic orders are tried wherever a moment survives, and the relaxation keeps the starting symmetry unless such an order lowers it. All this is at 0 K, for perfectly ordered crystals, without zero-point energy, spin–orbit coupling or a Hubbard U. VASP gives the energies, forces and stresses, and our own optimiser moves the atoms and the cell, with the stress corrected for the finite cutoff.", "caveats": ["Spin–orbit coupling, which is left out, may narrow this gap. In our tests on 202 insulators with thallium, pooled over methods from PBE and r²SCAN to hybrids and G₀W₀, it took 0.15 eV off the gap in the median, and up to 1.0."]}, "structure": {"cell": {"a": 9.391, "b": 11.412, "c": 9.489}, "sites": [["Tl", "4c", 0.0978, 0.25, 0.1057], ["Tl", "8d", 0.0724, 0.5574, 0.304], ["As", "4c", 0.2183, 0.25, 0.5255], ["S", "4c", 0.1894, 0.25, 0.7574], ["S", "4c", 0.5057, 0.25, 0.069], ["S", "8d", 0.1614, 0.5927, 0.967]], "relaxed_in": "BEEF-vdW", "starting_structure": "a measured one from the Crystallography Open Database", "before_relaxation": {"space_group": "Pnma", "cell": {"a": 8.894, "b": 10.855, "c": 9.079}, "sites": [["Tl", "4c", 0.1163, 0.25, 0.1094], ["Tl", "8d", 0.0612, 0.5494, 0.3042], ["As", "4c", 0.2193, 0.25, 0.5256], ["S", "4c", 0.194, 0.25, 0.7662], ["S", "4c", 0.496, 0.25, 0.068], ["S", "8d", 0.1557, 0.5869, 0.9646]]}}, "values": {"volume_Å3_per_atom": 31.78, "density_g_per_cm3": 5.33, "formation_energy_eV_per_atom": -0.354, "band_gap_eV": 1.95, "least_direct_gap_eV": 1.99, "magnetic_order": "none"}, "measured": ["Measured at an unlisted temperature: a = 8.894 Å, b = 10.855 Å and c = 9.079 Å (Wilson et al., American Mineralogist 78, 1096, 1993; COD 9001566). The relaxed volume is 16.0% larger. In the measured cell, the relaxed fractional coordinates put every atom within 0.17 Å of its measured place."], "notes_on_the_results": {"notes": ["Relaxed Tl₃AsS₄: space group Pnma, 32 atoms in the primitive cell, 31.78 Å³ per atom, 5.33 g/cm³", "Neighbours: Tl1 has 4 S (2 at 3.10, 1 at 3.21 and 1 at 3.42 Å) [TlS₄, with angles of 71, 89, 90 and 179°; 1 more S at 3.85 Å]. Tl2 has 7 S at 3.17 to 3.79 Å [1 more S at 4.45 Å]. As has 4 S (3 at 2.19 and 1 at 2.22 Å) [AsS₄ tetrahedron]. S1 has 1 As at 2.22 Å and 5 Tl (2 at 3.17, 2 at 3.35 and 1 at 3.42 Å). S2 has 1 As at 2.19 Å and 6 Tl at 3.21 to 3.85 Å. S3 has 1 As at 2.19 Å and 4 Tl at 3.10 to 3.79 Å. The shortest Tl–As distance is 3.78 Å and Tl–Tl 3.99 Å.", "Formation energy: −0.354 eV per atom, from hcp Tl (space group P6_3/mmc), grey As (space group R-3m) and orthorhombic S₈ (space group Fddd).", "Magnetism: no moments survive from a start with parallel spins.", "Band gap (BEEF-vdW): 1.95 eV, indirect, from the zone-boundary point k = (0, 0, 0.5) to a point near k = (0.22, 0, 0). The least direct gap is 1.99 eV, at a point near k = (0.17, 0, 0). Spin–orbit coupling, which is left out, may narrow this gap. In our tests on 202 insulators with thallium, pooled over methods from PBE and r²SCAN to hybrids and G₀W₀, it took 0.15 eV off the gap in the median, and up to 1.0. Here k is in the reciprocal axes of the conventional cell."]}, "run_times": {"this_calculation": ["The learned potential PET-MAD, first guess at the structure, which DFT may not use (32 atoms): 12 s on 4 vCPUs (Intel Xeon).", "VASP, BEEF-vdW single point (32 atoms, 8 k-points, spin-polarised, light settings): 3.4 min on 32 vCPUs (Intel Xeon).", "The learned potential PET-OMat, finite-difference Hessian to precondition DFT's relaxation, 2 runs (32 atoms): 16 to 21 s each on 4 vCPUs.", "VASP, BEEF-vdW relaxation, 2 runs (32 atoms): 31 min (8 k-points, 5 steps) and 35 min (24 k-points, 3 steps) on 32 vCPUs (Intel Xeon).", "VASP, BEEF-vdW single point with band energies (32 atoms, 12 k-points, bands at 85 k-points): 56 min on 32 vCPUs (Intel Xeon).", "Together these used 67 vCPU-hours."]}}